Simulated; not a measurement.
{"series": "The Be–Hf system: Hall coefficients", "what_changes": "the structure, and the share of Hf where the formulas differ", "about": "These values are gathered from the members' own records, and the series may have further members that aren't given here. A pair of members is compared in the methods that have both. The methods disagree on it if two put it in opposite orders, each by more than any stated margin, and it's otherwise too close to tell if one is within that margin. Signs are counted likewise. A percentage is null where the mean size is within the margin. Agreement between methods doesn't show that they're right.", "quantities": [{"quantity": "the mean weak-field Hall coefficient at 295 K, for equal mean free paths, in 1e-10 m³/C", "methods_and_checks": ["Plane-wave PAW DFT, on perfect crystals at zero pressure, some of which may really be disordered, or stable only at another pressure or temperature. The main method is r²SCAN. Every method takes the main one's 0 K lattice. The transport is semiclassical, and the scattering isn't calculated: all states are assumed to have equal paths. The mean is a third of the Hall tensor's trace, and is negative for electrons. Our Hall coefficients missed their lab check, which was fixed beforehand for equal paths. In 15 nonmagnetic compounds at room temperature, two of them silicides and none an aluminide, the main method's differed from the measured ones by a median 59%, with one sign wrong, and 5 of 14 elements' signs were wrong too. For equal times the compounds' differed by 57%, with no sign wrong. With the phonons' own scattering they differed by 39%, with no sign wrong, in the 14 that gave a value. Most of the measurements are of films or were read off figures, and three doubtful ones were left out. Other studies of three of our worst misses, which we looked for only afterwards, differ from those used by up to tenfold and lie nearer to ours, so these figures may overstate our errors up to twofold."], "members": [{"member": "Hf2Be17 (R-3m)", "note": "In r²SCAN its bands' parts of the mean Hall coefficient for equal paths nearly cancel, so unequal scattering could change even its sign.", "r²SCAN": 2.55, "PBEsol": 2.28, "LAK": 2.92, "HSE06": 2.78, "r²SCAN with spin–orbit coupling": 2.86}, {"member": "HfBe5 (P6/mmm)", "r²SCAN": 5.43, "PBEsol": 6.05, "LAK": 4.57, "HSE06": 5.13, "r²SCAN with spin–orbit coupling": 5.51}, {"member": "HfBe2 (P6/mmm)", "note": "In HSE06 the program warned of a possible lower state, with a gap or unpaired spins, though true metals can get that warning too. None was searched for. Its lattice has imaginary harmonic phonons at 295 K in r²SCAN, PBEsol and RPBE, of up to 40i meV. Whether the real crystal keeps this structure wasn't calculated.", "r²SCAN": 1.43, "PBEsol": 1.39, "LAK": 1.65, "HSE06": 1.67, "r²SCAN with spin–orbit coupling": 1.47}], "agreement": {"margin": 0.05, "all methods": {"on_each_member's_sign": {"agree": 3, "disagree": 0}, "on_each_pair's_order": {"agree": 3, "disagree": 0}}, "PBEsol against r²SCAN": {"on_each_member's_sign": {"agree": 3, "disagree": 0}, "on_each_pair's_order": {"agree": 3, "disagree": 0}, "mean_difference": 0.103, "mean_absolute_difference_as_percent_of_the_mean_size": 9.9, "mean_absolute_difference_in_changes_between_members_as_percent_of_their_mean_size": 22.3}, "LAK against r²SCAN": {"on_each_member's_sign": {"agree": 3, "disagree": 0}, "on_each_pair's_order": {"agree": 3, "disagree": 0}, "mean_difference": -0.09, "mean_absolute_difference_as_percent_of_the_mean_size": 15.4, "mean_absolute_difference_in_changes_between_members_as_percent_of_their_mean_size": 30.7}, "HSE06 against r²SCAN": {"on_each_member's_sign": {"agree": 3, "disagree": 0}, "on_each_pair's_order": {"agree": 3, "disagree": 0}, "mean_difference": 0.0567, "mean_absolute_difference_as_percent_of_the_mean_size": 8.2, "mean_absolute_difference_in_changes_between_members_as_percent_of_their_mean_size": 13.5}, "r²SCAN with spin–orbit coupling against r²SCAN": {"on_each_member's_sign": {"agree": 3, "disagree": 0}, "on_each_pair's_order": {"agree": 3, "disagree": 0}, "mean_difference": 0.143, "mean_absolute_difference_as_percent_of_the_mean_size": 4.6, "mean_absolute_difference_in_changes_between_members_as_percent_of_their_mean_size": 6.8}}}, {"quantity": "the mean weak-field Hall coefficient at 295 K, for equal relaxation times, in 1e-10 m³/C", "methods_and_checks": ["Plane-wave PAW DFT, on perfect crystals at zero pressure, some of which may really be disordered, or stable only at another pressure or temperature. The main method is r²SCAN. Every method takes the main one's 0 K lattice. The transport is semiclassical, and the scattering isn't calculated: all states are assumed to have equal times. The mean is a third of the Hall tensor's trace, and is negative for electrons. Our Hall coefficients missed their lab check, which was fixed beforehand for equal paths. In 15 nonmagnetic compounds at room temperature, two of them silicides and none an aluminide, the main method's differed from the measured ones by a median 59%, with one sign wrong, and 5 of 14 elements' signs were wrong too. For equal times the compounds' differed by 57%, with no sign wrong. With the phonons' own scattering they differed by 39%, with no sign wrong, in the 14 that gave a value. Most of the measurements are of films or were read off figures, and three doubtful ones were left out. Other studies of three of our worst misses, which we looked for only afterwards, differ from those used by up to tenfold and lie nearer to ours, so these figures may overstate our errors up to twofold."], "members": [{"member": "Hf2Be17 (R-3m)", "note": "In r²SCAN its bands' parts of the mean Hall coefficient for equal paths nearly cancel, so unequal scattering could change even its sign.", "r²SCAN": 2.6, "PBEsol": 2.44, "LAK": 2.95, "HSE06": 3.0, "r²SCAN with spin–orbit coupling": 2.5}, {"member": "HfBe5 (P6/mmm)", "r²SCAN": 7.53, "PBEsol": 8.02, "LAK": 7.06, "HSE06": 7.61, "r²SCAN with spin–orbit coupling": 7.62}, {"member": "HfBe2 (P6/mmm)", "note": "In HSE06 the program warned of a possible lower state, with a gap or unpaired spins, though true metals can get that warning too. None was searched for. Its lattice has imaginary harmonic phonons at 295 K in r²SCAN, PBEsol and RPBE, of up to 40i meV. Whether the real crystal keeps this structure wasn't calculated.", "r²SCAN": 1.65, "PBEsol": 1.66, "LAK": 1.63, "HSE06": 1.73, "r²SCAN with spin–orbit coupling": 1.74}], "agreement": {"margin": 0.05, "all methods": {"on_each_member's_sign": {"agree": 3, "disagree": 0}, "on_each_pair's_order": {"agree": 3, "disagree": 0}}, "PBEsol against r²SCAN": {"on_each_member's_sign": {"agree": 3, "disagree": 0}, "on_each_pair's_order": {"agree": 3, "disagree": 0}, "mean_difference": 0.113, "mean_absolute_difference_as_percent_of_the_mean_size": 5.6, "mean_absolute_difference_in_changes_between_members_as_percent_of_their_mean_size": 11.1}, "LAK against r²SCAN": {"on_each_member's_sign": {"agree": 3, "disagree": 0}, "on_each_pair's_order": {"agree": 3, "disagree": 0}, "mean_difference": -0.0467, "mean_absolute_difference_as_percent_of_the_mean_size": 7.1, "mean_absolute_difference_in_changes_between_members_as_percent_of_their_mean_size": 13.9}, "HSE06 against r²SCAN": {"on_each_member's_sign": {"agree": 3, "disagree": 0}, "on_each_pair's_order": {"agree": 3, "disagree": 0}, "mean_difference": 0.187, "mean_absolute_difference_as_percent_of_the_mean_size": 4.8, "mean_absolute_difference_in_changes_between_members_as_percent_of_their_mean_size": 5.4}, "r²SCAN with spin–orbit coupling against r²SCAN": {"on_each_member's_sign": {"agree": 3, "disagree": 0}, "on_each_pair's_order": {"agree": 3, "disagree": 0}, "mean_difference": 0.0267, "mean_absolute_difference_as_percent_of_the_mean_size": 2.4, "mean_absolute_difference_in_changes_between_members_as_percent_of_their_mean_size": 3.2}}}, {"quantity": "the transverse magnetoresistance at 295 K, in 10 T and for a path of 10 nm, in %", "methods_and_checks": ["Plane-wave PAW DFT, on perfect crystals at zero pressure, some of which may really be disordered, or stable only at another pressure or temperature. The main method is r²SCAN. Every method takes the main one's 0 K lattice. The transport is semiclassical, and the scattering isn't calculated: all states are assumed to have equal paths. It's a mean over three axes at right angles, and has no lab check."], "members": [{"member": "Hf2Be17 (R-3m)", "r²SCAN": 3.2, "PBEsol": 3.2, "LAK": 3.1, "HSE06": 3.1, "r²SCAN with spin–orbit coupling": 3.0}, {"member": "HfBe5 (P6/mmm)", "r²SCAN": 1.6, "PBEsol": 1.7, "LAK": 1.6, "HSE06": 1.6, "r²SCAN with spin–orbit coupling": 1.5}, {"member": "HfBe2 (P6/mmm)", "note": "In HSE06 the program warned of a possible lower state, with a gap or unpaired spins, though true metals can get that warning too. None was searched for. Its lattice has imaginary harmonic phonons at 295 K in r²SCAN, PBEsol and RPBE, of up to 40i meV. Whether the real crystal keeps this structure wasn't calculated.", "r²SCAN": 0.26, "PBEsol": 0.27, "LAK": 0.15, "HSE06": 0.15, "r²SCAN with spin–orbit coupling": 0.23}], "agreement": {"margin": 0.01, "all methods": {"on_each_member's_sign": {"agree": 3, "disagree": 0}, "on_each_pair's_order": {"agree": 3, "disagree": 0}}, "PBEsol against r²SCAN": {"on_each_member's_sign": {"agree": 3, "disagree": 0}, "on_each_pair's_order": {"agree": 3, "disagree": 0}, "mean_difference": 0.0367, "mean_absolute_difference_as_percent_of_the_mean_size": 2.2, "mean_absolute_difference_in_changes_between_members_as_percent_of_their_mean_size": 3.4}, "LAK against r²SCAN": {"on_each_member's_sign": {"agree": 3, "disagree": 0}, "on_each_pair's_order": {"agree": 3, "disagree": 0}, "mean_difference": -0.07, "mean_absolute_difference_as_percent_of_the_mean_size": 4.2, "mean_absolute_difference_in_changes_between_members_as_percent_of_their_mean_size": 3.7}, "HSE06 against r²SCAN": {"on_each_member's_sign": {"agree": 3, "disagree": 0}, "on_each_pair's_order": {"agree": 3, "disagree": 0}, "mean_difference": -0.07, "mean_absolute_difference_as_percent_of_the_mean_size": 4.2, "mean_absolute_difference_in_changes_between_members_as_percent_of_their_mean_size": 3.7}, "r²SCAN with spin–orbit coupling against r²SCAN": {"on_each_member's_sign": {"agree": 3, "disagree": 0}, "on_each_pair's_order": {"agree": 3, "disagree": 0}, "mean_difference": -0.11, "mean_absolute_difference_as_percent_of_the_mean_size": 6.5, "mean_absolute_difference_in_changes_between_members_as_percent_of_their_mean_size": 5.8}}}]}